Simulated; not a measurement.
{"material": "monolayer h-BN on ZrC(100)", "family": "monolayer boron nitride on conductors", "design": {"channel": "h-BN", "contact": "ZrC", "face": null}, "system": "monolayer h-BN on ZrC(100)", "channel": "h-BN", "contact": "ZrC", "contact_structure": "rock salt", "contact_face": "(100)", "method": "One unstrained sheet on a slab of the contact, relaxed in r²SCAN+rVV10 by our DFT code, with 0.1 eV of Gaussian smearing, from a structure that the learned potential PET-MAD had chosen and relaxed. The free sheet's HSE06 band edges, with spin–orbit shifts from r²SCAN in VASP, are placed by the electrostatic potential at the sheet's innermost atoms. The values are the cells' weighted mean.", "check_against_measurements": {"summary": "Against published spectra on nine clean conductors (graphite, and faces of Cu, Ni, Pt, Ir, Rh and Ru, such as those of Fernandez et al.), the hole barriers were all too low, by 0.49 eV on average. The change from one contact to another was 0.40 eV off (root mean square), against 0.93 for predicting no change, or 0.39 against 0.52 without Ni. Rh counts at the upper of its two bands, and Ru at an upper band that was read by eye from a figure of Brugger et al. (2008). With the value that they state, the change is 1.14 eV off, against 1.44. A tenth measured contact gave no result. The other properties, the metallic compounds and the layered conductors but graphite weren't compared. These figures are from single relaxations, with no second start close to the contact.", "properties": {"hole barrier": {"bar": "missed, with an error in a change of 1.14 eV if Ru counts at its source's own value, against a bar of 0.40 and 1.44 for predicting no change, though the least resolved change rests on the 0.40 eV that its upper band gives", "least_change_taken_as_resolved": "0.4 eV"}}}, "known_limit": "A grown sheet's large moiré, with its tightly and loosely bound regions, isn't represented. Free h-BN's calculated conduction edge lies at Γ and near the vacuum level, so it is probably a diffuse state outside the sheet, which a contact would move. It was shifted rigidly all the same. The barrier to the sheet's own band at K is about 0.5 eV higher.", "limits": "This is an ideal, clean and static contact to an undoped sheet, unlike a metal that is evaporated straight onto one. The free sheet's edges are moved rigidly, which leaves out the contact's screening of the gap and the mixing of their states. Barriers read from transistors can be far lower. Only pure Fe, Co and Ni have spin, and no charge density wave is looked for, though a contact's free top layer can relax into one. The sheet can shift one thin slab's work function by up to about 0.3 eV.", "definitions": "The electron barrier is the sheet's conduction edge less the Fermi level, and the hole barrier the Fermi level less its valence edge. The spacing is between the two facing planes of atoms. The work of separation parts the two without letting either relax.", "free_sheet": {"structure": "honeycomb", "lattice_A": [2.499, 2.499], "ionisation_energy_eV": 6.576, "electron_affinity_eV": 0.955}, "values": {"electron_barrier_eV": 2.328, "hole_barrier_eV": 3.293, "work_function_of_slab_underside_eV": 3.882, "vacuum_level_change_on_adding_sheet_eV": -0.478, "rigid_work_of_separation_J_per_m2": 0.39, "spacing_between_outer_planes_A": 3.418}, "cells": [{"contact_thickness": "4 planes", "contact_strains": [0.0236, -0.0442], "area_A2": 64.92, "weight": 0.5, "values": {"electron_barrier_eV": 2.266, "hole_barrier_eV": 3.355, "work_function_of_slab_underside_eV": 3.824, "vacuum_level_change_on_adding_sheet_eV": -0.482, "rigid_work_of_separation_J_per_m2": 0.391, "spacing_between_outer_planes_A": 3.412}, "largest_force_eV_per_A": 0.019, "structure_from_learned_potential": {"cell_A": [[-7.498, 0.0, 0.0], [2.499, -8.658, 0.0], [0.0, 0.0, 24.986]], "symbols": ["B", "N", "B", "N", "B", "N", "B", "N", "B", "N", "B", "N", "B", "N", "B", "N", "B", "N", "B", "N", "B", "N", "B", "N", "Zr", "Zr", "Zr", "Zr", "Zr", "Zr", "C", "C", "C", "C", "C", "C", "Zr", "Zr", "Zr", "Zr", "Zr", "Zr", "C", "C", "C", "C", "C", "C", "Zr", "Zr", "Zr", "Zr", "Zr", "Zr", "C", "C", "C", "C", "C", "C", "Zr", "Zr", "Zr", "Zr", "Zr", "Zr", "C", "C", "C", "C", "C", "C"], "positions_A": [[-5.028, -10.042, 17.912], [-5.028, -8.596, 17.863], [-6.28, -7.872, 17.928], [-6.28, -6.432, 17.962], [-7.527, -5.71, 17.972], [-7.528, -4.268, 17.972], [-2.533, -10.038, 17.986], [-2.533, -8.595, 17.982], [-3.777, -7.876, 17.914], [-3.78, -6.433, 17.918], [-5.032, -5.712, 17.936], [-5.028, -4.268, 17.947], [-6.278, -3.542, 17.976], [-6.282, -2.1, 17.975], [-0.031, -10.037, 17.941], [-0.029, -8.596, 17.97], [-1.282, -7.876, 17.984], [-1.278, -6.431, 17.97], [-2.528, -5.709, 17.954], [-2.532, -4.266, 17.946], [-3.781, -3.545, 17.938], [-3.779, -2.102, 17.951], [-1.28, -3.547, 17.956], [-1.28, -2.102, 17.919], [0.0, -0.003, 14.006], [-4.583, -1.447, 14.017], [-1.666, -2.888, 14.008], [1.25, -4.333, 14.011], [-3.334, -5.775, 14.009], [-0.418, -7.218, 14.01], [-3.951, -3.606, 14.072], [-1.036, -5.049, 14.081], [1.882, -6.492, 14.084], [-2.701, -7.934, 14.084], [-2.285, -0.72, 14.084], [0.63, -2.164, 14.088], [1.875, -6.494, 11.71], [-2.708, -7.937, 11.71], [-2.291, -0.722, 11.71], [0.625, -2.165, 11.71], [-3.957, -3.608, 11.71], [-1.041, -5.051, 11.71], [-4.582, -1.443, 11.745], [-1.666, -2.886, 11.745], [-6.249, -4.329, 11.745], [-3.333, -5.772, 11.745], [-0.417, -7.215, 11.745], [-4.999, -8.658, 11.745], [1.25, -4.329, 9.381], [-3.333, -5.772, 9.381], [-0.417, -7.215, 9.381], [0.0, 0.0, 9.381], [-4.582, -1.443, 9.381], [-1.666, -2.886, 9.381], [-2.708, -7.937, 9.345], [-2.291, -0.722, 9.345], [-6.873, -2.165, 9.345], [-3.957, -3.608, 9.345], [-1.041, -5.051, 9.345], [-5.624, -6.494, 9.345], [-6.873, -2.165, 7.071], [-3.957, -3.608, 7.071], [-1.041, -5.051, 7.071], [1.875, -6.494, 7.071], [-2.708, -7.937, 7.071], [-2.291, -0.722, 7.071], [-3.333, -5.772, 7.0], [-0.417, -7.215, 7.0], [0.0, 0.0, 7.0], [-4.582, -1.443, 7.0], [-1.666, -2.886, 7.0], [1.25, -4.329, 7.0]]}, "structure_after_dft": {"cell_A": [[-7.498, 0.0, 0.0], [2.499, -8.658, 0.0], [0.0, 0.0, 24.986]], "symbols": ["B", "N", "B", "N", "B", "N", "B", "N", "B", "N", "B", "N", "B", "N", "B", "N", "B", "N", "B", "N", "B", "N", "B", "N", "Zr", "Zr", "Zr", "Zr", "Zr", "Zr", "C", "C", "C", "C", "C", "C", "Zr", "Zr", "Zr", "Zr", "Zr", "Zr", "C", "C", "C", "C", "C", "C", "Zr", "Zr", "Zr", "Zr", "Zr", "Zr", "C", "C", "C", "C", "C", "C", "Zr", "Zr", "Zr", "Zr", "Zr", "Zr", "C", "C", "C", "C", "C", "C"], "positions_A": [[-5.031, -10.044, 17.551], [-5.032, -8.596, 17.456], [-6.284, -7.871, 17.573], [-6.282, -6.433, 17.665], [-7.53, -5.71, 17.672], [-7.531, -4.266, 17.681], [-2.54, -10.036, 17.673], [-2.536, -8.595, 17.676], [-3.776, -7.873, 17.542], [-3.78, -6.426, 17.544], [-5.037, -5.709, 17.6], [-5.037, -4.266, 17.638], [-6.285, -3.54, 17.68], [-6.286, -2.098, 17.695], [-0.037, -10.034, 17.575], [-0.033, -8.593, 17.64], [-1.286, -7.876, 17.667], [-1.282, -6.432, 17.66], [-2.529, -5.707, 17.616], [-2.535, -4.265, 17.63], [-3.787, -3.544, 17.6], [-3.788, -2.098, 17.61], [-1.284, -3.549, 17.625], [-1.287, -2.106, 17.546], [-0.001, 0.0, 14.192], [-4.579, -1.446, 14.18], [-1.664, -2.884, 14.184], [1.249, -4.33, 14.178], [-3.337, -5.775, 14.185], [-0.421, -7.214, 14.18], [-3.956, -3.608, 14.222], [-1.039, -5.05, 14.223], [1.876, -6.492, 14.23], [-2.706, -7.937, 14.23], [-2.291, -0.722, 14.225], [0.625, -2.165, 14.234], [1.875, -6.494, 11.884], [-2.708, -7.937, 11.884], [-2.291, -0.722, 11.884], [0.625, -2.165, 11.884], [-3.957, -3.608, 11.884], [-1.041, -5.051, 11.884], [-4.582, -1.443, 11.909], [-1.666, -2.886, 11.909], [-6.249, -4.329, 11.909], [-3.333, -5.772, 11.909], [-0.417, -7.215, 11.909], [-4.999, -8.658, 11.909], [1.25, -4.329, 9.544], [-3.333, -5.772, 9.544], [-0.417, -7.215, 9.544], [0.0, 0.0, 9.544], [-4.582, -1.443, 9.544], [-1.666, -2.886, 9.544], [-2.708, -7.937, 9.515], [-2.291, -0.722, 9.515], [-6.873, -2.165, 9.515], [-3.957, -3.608, 9.515], [-1.041, -5.051, 9.515], [-5.624, -6.494, 9.515], [-6.873, -2.165, 7.243], [-3.957, -3.608, 7.243], [-1.041, -5.051, 7.243], [1.875, -6.494, 7.243], [-2.708, -7.937, 7.243], [-2.291, -0.722, 7.243], [-3.333, -5.772, 7.199], [-0.417, -7.215, 7.199], [0.0, 0.0, 7.199], [-4.582, -1.443, 7.199], [-1.666, -2.886, 7.199], [1.25, -4.329, 7.199]]}}, {"contact_thickness": "5 planes", "contact_strains": [0.0236, -0.0442], "area_A2": 64.92, "weight": 0.5, "values": {"electron_barrier_eV": 2.391, "hole_barrier_eV": 3.23, "work_function_of_slab_underside_eV": 3.94, "vacuum_level_change_on_adding_sheet_eV": -0.474, "rigid_work_of_separation_J_per_m2": 0.389, "spacing_between_outer_planes_A": 3.424}, "largest_force_eV_per_A": 0.028, "structure_from_learned_potential": {"cell_A": [[-7.498, 0.0, 0.0], [2.499, -8.658, 0.0], [0.0, 0.0, 27.362]], "symbols": ["B", "N", "B", "N", "B", "N", "B", "N", "B", "N", "B", "N", "B", "N", "B", "N", "B", "N", "B", "N", "B", "N", "B", "N", "Zr", "Zr", "Zr", "Zr", "Zr", "Zr", "C", "C", "C", "C", "C", "C", "Zr", "Zr", "Zr", "Zr", "Zr", "Zr", "C", "C", "C", "C", "C", "C", "Zr", "Zr", "Zr", "Zr", "Zr", "Zr", "C", "C", "C", "C", "C", "C", "Zr", "Zr", "Zr", "Zr", "Zr", "Zr", "C", "C", "C", "C", "C", "C", "Zr", "Zr", "Zr", "Zr", "Zr", "Zr", "C", "C", "C", "C", "C", "C"], "positions_A": [[-7.522, -14.363, 20.327], [-7.525, -12.92, 20.315], [-8.774, -12.2, 20.311], [-8.772, -10.756, 20.327], [-10.026, -10.034, 20.361], [-10.026, -8.591, 20.359], [-5.022, -14.364, 20.345], [-5.023, -12.922, 20.347], [-6.273, -12.201, 20.329], [-6.273, -10.756, 20.298], [-7.523, -10.033, 20.319], [-7.522, -8.592, 20.347], [-8.774, -7.872, 20.362], [-8.771, -6.427, 20.345], [-2.527, -14.366, 20.311], [-2.523, -12.922, 20.32], [-3.773, -12.196, 20.35], [-3.777, -10.754, 20.348], [-5.022, -10.038, 20.29], [-5.022, -8.592, 20.243], [-6.275, -7.868, 20.304], [-6.274, -6.428, 20.336], [-3.772, -7.872, 20.292], [-3.774, -6.429, 20.295], [-0.001, -0.003, 16.379], [-4.584, -1.448, 16.39], [-1.667, -2.889, 16.381], [1.249, -4.333, 16.384], [-3.334, -5.776, 16.382], [-0.419, -7.219, 16.384], [-3.952, -3.607, 16.45], [-1.037, -5.049, 16.46], [1.882, -6.492, 16.463], [-2.701, -7.935, 16.463], [-2.285, -0.721, 16.463], [0.63, -2.164, 16.467], [1.875, -6.494, 14.082], [-2.708, -7.937, 14.082], [-2.291, -0.722, 14.082], [0.625, -2.165, 14.082], [-3.957, -3.608, 14.082], [-1.041, -5.051, 14.082], [-4.582, -1.443, 14.121], [-1.666, -2.886, 14.121], [-6.249, -4.329, 14.121], [-3.333, -5.772, 14.121], [-0.417, -7.215, 14.121], [-4.999, -8.658, 14.121], [1.25, -4.329, 11.731], [-3.333, -5.772, 11.731], [-0.417, -7.215, 11.731], [0.0, 0.0, 11.731], [-4.582, -1.443, 11.731], [-1.666, -2.886, 11.731], [-2.708, -7.937, 11.732], [-2.291, -0.722, 11.732], [-6.873, -2.165, 11.732], [-3.957, -3.608, 11.732], [-1.041, -5.051, 11.732], [-5.624, -6.494, 11.732], [-6.873, -2.165, 9.39], [-3.957, -3.608, 9.39], [-1.041, -5.051, 9.39], [1.875, -6.494, 9.39], [-2.708, -7.937, 9.39], [-2.291, -0.722, 9.39], [-3.333, -5.772, 9.352], [-0.417, -7.215, 9.352], [0.0, 0.0, 9.352], [-4.582, -1.443, 9.352], [-1.666, -2.886, 9.352], [1.25, -4.329, 9.352], [2.499, -8.658, 7.078], [-4.582, -1.443, 7.078], [-1.666, -2.886, 7.078], [-6.249, -4.329, 7.078], [-3.333, -5.772, 7.078], [-0.417, -7.215, 7.078], [-3.957, -3.608, 7.0], [-1.041, -5.051, 7.0], [1.875, -6.494, 7.0], [-2.708, -7.937, 7.0], [-2.291, -0.722, 7.0], [0.625, -2.165, 7.0]]}, "structure_after_dft": {"cell_A": [[-7.498, 0.0, 0.0], [2.499, -8.658, 0.0], [0.0, 0.0, 27.362]], "symbols": ["B", "N", "B", "N", "B", "N", "B", "N", "B", "N", "B", "N", "B", "N", "B", "N", "B", "N", "B", "N", "B", "N", "B", "N", "Zr", "Zr", "Zr", "Zr", "Zr", "Zr", "C", "C", "C", "C", "C", "C", "Zr", "Zr", "Zr", "Zr", "Zr", "Zr", "C", "C", "C", "C", "C", "C", "Zr", "Zr", "Zr", "Zr", "Zr", "Zr", "C", "C", "C", "C", "C", "C", "Zr", "Zr", "Zr", "Zr", "Zr", "Zr", "C", "C", "C", "C", "C", "C", "Zr", "Zr", "Zr", "Zr", "Zr", "Zr", "C", "C", "C", "C", "C", "C"], "positions_A": [[-7.521, -14.358, 19.974], [-7.528, -12.916, 19.989], [-8.779, -12.194, 19.962], [-8.78, -10.748, 19.972], [-10.031, -10.028, 20.032], [-10.028, -8.587, 20.034], [-5.024, -14.36, 20.03], [-5.025, -12.917, 20.039], [-6.276, -12.199, 19.984], [-6.279, -10.756, 19.91], [-7.528, -10.027, 19.937], [-7.525, -8.585, 19.998], [-8.777, -7.868, 20.024], [-8.774, -6.424, 20.019], [-2.53, -14.36, 19.96], [-2.531, -12.916, 19.999], [-3.778, -12.191, 20.039], [-3.78, -10.749, 20.053], [-5.024, -10.036, 19.913], [-5.025, -8.588, 19.821], [-6.278, -7.863, 19.933], [-6.275, -6.425, 20.022], [-3.77, -7.865, 19.903], [-3.774, -6.419, 19.904], [-0.001, 0.0, 16.538], [-4.579, -1.446, 16.527], [-1.664, -2.884, 16.532], [1.249, -4.33, 16.525], [-3.336, -5.775, 16.532], [-0.42, -7.214, 16.528], [-3.957, -3.608, 16.57], [-1.041, -5.05, 16.571], [1.874, -6.493, 16.579], [-2.708, -7.937, 16.578], [-2.292, -0.722, 16.572], [0.626, -2.165, 16.582], [1.875, -6.494, 14.229], [-2.708, -7.937, 14.229], [-2.291, -0.722, 14.229], [0.625, -2.165, 14.229], [-3.957, -3.608, 14.229], [-1.041, -5.051, 14.229], [-4.582, -1.443, 14.262], [-1.666, -2.886, 14.262], [-6.249, -4.329, 14.262], [-3.333, -5.772, 14.262], [-0.417, -7.215, 14.262], [-4.999, -8.658, 14.262], [1.25, -4.329, 11.879], [-3.333, -5.772, 11.879], [-0.417, -7.215, 11.879], [0.0, 0.0, 11.879], [-4.582, -1.443, 11.879], [-1.666, -2.886, 11.879], [-2.708, -7.937, 11.877], [-2.291, -0.722, 11.877], [-6.873, -2.165, 11.877], [-3.957, -3.608, 11.877], [-1.041, -5.051, 11.877], [-5.624, -6.494, 11.877], [-6.873, -2.165, 9.528], [-3.957, -3.608, 9.528], [-1.041, -5.051, 9.528], [1.875, -6.494, 9.528], [-2.708, -7.937, 9.528], [-2.291, -0.722, 9.528], [-3.333, -5.772, 9.493], [-0.417, -7.215, 9.493], [0.0, 0.0, 9.493], [-4.582, -1.443, 9.493], [-1.666, -2.886, 9.493], [1.25, -4.329, 9.493], [2.499, -8.658, 7.226], [-4.582, -1.443, 7.226], [-1.666, -2.886, 7.226], [-6.249, -4.329, 7.226], [-3.333, -5.772, 7.226], [-0.417, -7.215, 7.226], [-3.957, -3.608, 7.182], [-1.041, -5.051, 7.182], [1.875, -6.494, 7.182], [-2.708, -7.937, 7.182], [-2.291, -0.722, 7.182], [0.625, -2.165, 7.182]]}}], "notes_on_the_results": {"notes": ["in the first cell, a second start, pressed to 2.2 Å from the contact, found no lower minimum close to it", "in the second cell, a second start, pressed to 2.2 Å from the contact, found no lower minimum close to it"]}, "run_times": ["starting structure from the learned potential PET-MAD, 2 runs (72 to 84 atoms): 60 to 78 s each on 16 vCPUs (Intel Xeon).", "r²SCAN+rVV10 relaxation in our DFT code, 6 runs (72 to 84 atoms): 218 to 1,572 s each on 16 vCPUs (AMD EPYC, Intel Xeon).", "r²SCAN+rVV10 single point in our DFT code, 2 runs (72 to 84 atoms): 56 to 64 s each on 60 vCPUs (AMD EPYC).", "r²SCAN+rVV10 single points on the whole and its two parts in our DFT code, 2 runs (72 to 84 atoms): 73 to 95 s each on 16 vCPUs (Intel Xeon)."]}